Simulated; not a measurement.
{"formula": "BiVO4", "space_group": "Pbcn", "property": "surface energy and band edges", "of": {"face": "(0 1 1)", "termination": "BiO (out of BiVO2), with O at 0.53 Å, VO (out of BiVO2) at 1.10 Å and O at 1.57 Å beneath it as cut"}, "method": {"name": "r²SCAN on a slab, with HSE06 for the band edges that are marked so", "program": "dft", "known_error": "In our tests on ten faces, ionisation energies were on average 0.4 eV off in HSE06 and 0.8 in r²SCAN, and up to 1.1 and 1.7 too low (MgO), and seven faces' affinities 0.3 and 0.4 eV off on average, and up to 0.9 and 1.2; the surface energy is untested."}, "notes": ["The cut isn't flat, but goes round some atoms.", "The cut breaks 18.2 Bi–O (2.36 to 2.66 Å) bonds per nm², for the two new faces together.", "The slab is bare and stoichiometric. A learned potential (PET-OMat) chose its cut and starting positions, from which r²SCAN relaxed it, with its middle held. A reconstruction may have been missed.", "The remaining notes are on the crystal's structure and ground state.", "A real form can lie above another if it is made at high pressure or temperature. DFT can also misrank two forms, as r²SCAN puts rutile above anatase, and hcp Co above bcc.", "With spin–orbit coupling a gap in r²SCAN is usually too narrow, so it needn't be nearer the real one than the gap without."], "values": {"surface_energy_J_per_m2": 0.57, "ionisation_energy_eV": 6.76, "electron_affinity_eV": 3.97, "ionisation_energy_hse06_eV": 7.28, "electron_affinity_hse06_eV": 3.55, "gap_at_face_eV": 2.79, "tensile_surface_stress_averaged_over_directions_N_per_m": 0.3, "outer_atoms_move_out_from_slab_middle_A": {"Bi": -0.26, "O": 0.1}}, "structure": {"cell": {"a": 5.023, "b": 11.979, "c": 5.307}, "sites": [["Bi", "4c", 0, 0.1148, 0.25], ["V", "4c", 0, 0.3935, 0.25], ["O", "8d", 0.1467, 0.3076, 0.0436], ["O", "8d", 0.2442, 0.0343, 0.9154]], "relaxed_in": "r²SCAN", "starting_structure": "a measured one from the Crystallography Open Database", "slab": {"atoms": 120, "thickness_A": 24.3, "surface_cell": {"a": 5.02, "b": 13.1, "gamma": 90.0}}}, "ground_state": {"method": "r²SCAN", "program": "dft", "energy_above_hull_meV_per_atom": 8, "magnetic_order": "none"}, "notes_on_the_results": {"notes": ["The values leave out spin–orbit coupling, which takes the crystal's gap from 2.79 to 2.63 eV, and can move both band edges.", "The remaining notes are on the crystal's structure and ground state.", "The crystal lies 8 meV per atom above another structure of this formula, one from the Materials Project in space group I4_1/a.", "Without spin–orbit coupling, a wide gap in r²SCAN of an oxide of Bi is typically within about 10% of the measured edge of absorption."]}, "run_times": {"this_property": ["The learned potential PET-OMat, first guess at the structure, which DFT may not use (24 atoms): 7 s on 4 vCPUs (AMD EPYC).", "The learned potential PET-OMat, screening and relaxations of candidate slabs, 3 runs (at most 128 atoms): from 2.6 min (1 face) to 9.4 min (13 faces) on 16 vCPUs (AMD EPYC), summing to 16 min.", "r²SCAN relaxation in a fixed cell (24 atoms, 16 k-points, cell with vacuum, 5 steps): 35 s on 4 vCPUs (Intel Xeon 6975P-C).", "r²SCAN relaxation in a fixed cell, 5 runs (cell with vacuum): from 30 s (48 atoms, 16 k-points, 6 steps) to 3.3 min (120 atoms, 8 k-points, 9 steps) on 16 vCPUs (AMD EPYC), summing to 7.4 min.", "r²SCAN single point, 5 runs (24 atoms): from 14 s (9 k-points, cell with vacuum) to 22 s (16 k-points, cell with vacuum) on 4 vCPUs (AMD EPYC), summing to 85 s.", "r²SCAN single point, 7 runs (cell with vacuum): from 13 s (72 atoms, 3 k-points) to 1.8 min (120 atoms, 8 k-points) on 16 vCPUs (AMD EPYC), summing to 3.8 min.", "r²SCAN single point with band energies, 3 runs (cell with vacuum): from 35 s (48 atoms, 16 k-points, bands at 28 k-points) to 4.1 min (120 atoms, 8 k-points, bands at 18 k-points) on 16 vCPUs (AMD EPYC), summing to 5.5 min.", "r²SCAN single point with band energies, 2 runs (24 atoms, bands at 1 k-point): 15 s (24 k-points) and 16 s (36 k-points) on 4 vCPUs (AMD EPYC).", "HSE06 single point with band energies (24 atoms, 36 k-points, bands at 6 k-points): 46 s on 16 vCPUs (AMD EPYC).", "HSE06 single point (24 atoms, 9 k-points, cell with vacuum): 92 s on 16 vCPUs (AMD EPYC).", "HSE06 single point, 2 runs (cell with vacuum): 76 s (48 atoms, 6 k-points) and 1.8 min (72 atoms, 3 k-points) on 16 vCPUs (AMD EPYC).", "Together these used 10 vCPU-hours.", "These runs were for 3 cuts of its faces together."]}}